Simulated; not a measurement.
{"formula": "CuCr(NH3)4O4", "space_group": "C2/c", "property": "Bader charges", "method": {"name": "r²SCAN+U+rVV10 (U = 3 eV on Cu and 1 eV on Cr), with Bader's analysis of the density", "program": "our DFT code", "known_error": "In our tests on over 100 crystals, our DFT code's and VASP's mean charges of an element differed by 0.01 e in the median, and by about 0.3 e at most, in perchlorates, where our DFT code's match a calculation with all the electrons."}, "notes": ["A Bader charge is not an oxidation state: in a salt it's usually smaller, and in an alloy it also counts how the atoms share the space.", "Our own script averages the atoms' charges, and gives any maximum of the density on a bond between two like atoms of a non-metal or metalloid to those atoms.", "The remaining notes are on the crystal's structure and ground state.", "In our tests on ten oxides and oxychlorides of divalent Cu, the gap in r²SCAN with a U missed measured ones by 0.4 eV on average, and was from 1.0 too narrow to 0.4 too wide.", "r²SCAN+U+rVV10 can choose the wrong magnetic order, or give one to a crystal that really has none."], "caution": "The crystal's structure or ground state is in some doubt; see the notes after the results.", "structure": {"cell": {"a": 10.22, "b": 10.219, "c": 7.386, "beta": 109.67}, "sites": [["Cu", "4e", 0, 0.1903, 0.25], ["Cr", "4e", 0, 0.7006, 0.25], ["O", "8f", 0.049, 0.2067, 0.6026], ["O", "8f", 0.1303, 0.3922, 0.8775], ["N", "8f", 0.1437, 0.329, 0.2709], ["N", "8f", 0.1439, 0.0499, 0.2729], ["H", "8f", 0.1007, 0.0331, 0.6985], ["H", "8f", 0.1247, 0.4158, 0.3263], ["H", "8f", 0.1403, 0.3494, 0.1332], ["H", "8f", 0.1943, 0.0185, 0.4096], ["H", "8f", 0.2199, 0.0808, 0.2207], ["H", "8f", 0.2443, 0.303, 0.3433]], "relaxed_in": "r²SCAN+U+rVV10 (U = 3 eV on Cu and 1 eV on Cr)", "starting_structure": "a calculated one from the Open Quantum Materials Database"}, "values": {"mean_charges_e": {"Cu": 1.14, "Cr": 2.18, "O": -0.97, "N": -1.18, "H": 0.44}, "mean_basin_volumes_Å3": {"Cu": 10.1, "Cr": 7.5, "O": 17.3, "N": 14.6, "H": 3.0}}, "ground_state": {"method": "r²SCAN+U+rVV10", "program": "our DFT code", "energy_above_hull_meV_per_atom": 97, "magnetic_order": "antiferromagnetic"}, "notes_on_the_results": {"notes": ["The remaining notes are on the crystal's structure and ground state.", "The lowest calculated mixture of competing phases rests on the fitted energy of Cu, with which that metal's compounds are usually off by 0.1 eV for each of its atoms, and seldom by over 0.3. Alloys and other metal-rich compounds of Cu are left out in r²SCAN+U+rVV10, and one of them might lower the mixture."]}, "run_times": {"this_property": ["Our DFT code, r²SCAN+U+rVV10 single point with Bader charges (88 atoms, 60 k-points, spin-polarised): 2.7 min on 16 vCPUs (Intel Xeon)."]}}